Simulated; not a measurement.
{"formula": "RaAmF5", "space_group": "C2/c", "property": "refractive index and optical absorption", "method": {"name": "r²SCAN by independent particles, moved to HSE06's gap, without excitons, local fields, phonons or spin–orbit coupling", "program": "dft", "known_error": "We have no test on magnets, and in our tests on 54 other crystals with direct gaps over 1.2 eV, it missed the refractive index measured below the gap by 3% on average."}, "notes": ["Spin–orbit coupling, which is left out, splits a partly filled f shell, and may change the gap and this spectrum markedly.", "The onsets share the error of HSE06's gap. We have no test on such magnets, and in our tests on four magnetic dioxides of actinides HSE06 missed the measured gap by 0.3 eV on average.", "Coordinates of k are in the reciprocal axes of the conventional cell.", "The remaining notes are on the crystal's structure and ground state.", "One compound that might be among its lowest competing phases, Ra₄Am₃F₁₇ (structure by analogy, space group P1, with 48 atoms in its primitive cell), went uncalculated, so the energy above the hull may be too low.", "Nearly all the compounds of Am and Ra from which the hull is built are copies of like elements' compounds, so a missing competing phase is likelier than usual.", "A partly filled 5f shell has several states in r²SCAN, and a calculation can end in one that is up to 0.1 eV per atom above the lowest, with another gap and another ranking of the magnetic orders. In our tests against measurement, r²SCAN bound trivalent americium too weakly, by about 0.8 eV for each Am atom, and tetravalent by 0.4. So it can make americium divalent where it really isn't.", "The ground state's moments on americium are the spins alone, without the orbital moments that spin–orbit coupling brings. In trivalent americium, the usual kind, the orbital moment cancels the spin, so americium may really have no moment.", "r²SCAN puts the filled 5f levels of americium too high and the empty ones too low, so the real gap may be much wider than r²SCAN's, as it was by 1.5 to 2 eV in our tests of three dioxides.", "With spin–orbit coupling a gap in r²SCAN is usually too narrow, so it needn't be nearer the real one than the gap without.", "r²SCAN can choose the wrong magnetic order, or give one to a crystal that really has none."], "caution": "Some of these results are doubtful; see the notes after them.", "values": {"refractive_index_at_long_wavelengths": 1.57, "electronic_permittivity": 2.46, "refractive_index_at_589_nm": 1.58, "refractive_index_at_589_nm_by_polarisation": {"at 33° from c": 1.57, "along b": 1.58, "at 36° from a": 1.58}, "birefringence_at_long_wavelengths": 0.012, "birefringence_at_589_nm": 0.013, "abbe_number": 83, "onset_of_direct_absorption_at_1_per_μm_eV": 3.84, "onset_above_band_gap_eV": 0.04, "onset_of_direct_absorption_at_10_per_μm_eV": 7.58, "direct_absorption_at_589_nm_per_μm": 0, "efficiency_of_an_ideal_solar_cell_0.5_μm_thick_by_direct_absorption_percent": 0.1}, "structure": {"cell": {"a": 4.569, "b": 16.84, "c": 6.131, "beta": 92.67}, "sites": [["Ra", "4e", 0, 0.174, 0.25], ["Am", "4e", 0, 0.4266, 0.25], ["F", "4e", 0, 0.8836, 0.25], ["F", "8f", 0.0149, 0.3146, 0.012], ["F", "8f", 0.2215, 0.4623, 0.5963]], "relaxed_in": "r²SCAN", "starting_structure": "a guess, made by putting other elements into another crystal's structure, with its cell estimated from like compounds, by learned potentials and a fit to DFT's volumes"}, "ground_state": {"method": "r²SCAN", "program": "dft", "energy_above_hull_meV_per_atom": 0, "magnetic_order": "antiferromagnetic"}, "notes_on_the_results": {"notes": ["Every transition is moved up by 2.90 eV, which makes the least direct gap 3.84 eV, as in HSE06. The band gap in HSE06 is 3.80 eV, and without phonons nothing is absorbed between the two.", "The transition across r²SCAN's least direct gap, at the zone-boundary point k = (0, 1, 0.5), is forbidden or nearly so: its Kane energy 2|p|²/m is under 0.01 eV. No transition at that point up to 3.0 eV higher has a mean Kane energy of 1 eV.", "Some polarisation reaches 1 per μm at 3.84 eV, but from 4.55 to 7.03 eV none does, and only at 7.08 eV do they all. The first polarisation lies at 16° from a and the last at 19° from a, 2° apart. In between, the strongest absorption falls back to 0.00 per μm, at 4.15 eV.", "Up to 11 eV, the mean ε₂, smoothed by 0.1 eV, has peaks of 0.71 at 7.9 eV, 0.53 at 8.6 eV and 0.53 at 9.4 eV.", "The shift exceeds the gap that it corrects, so the strength of the absorption near the edge is uncertain. Where that absorption is strong, the index is uncertain too, even at long wavelengths. In a magnet one shift for all transitions is crude, and those within an ion's own shell, which colour many such crystals, are missing. With Am, spin–orbit coupling could lower the edge by anything from almost nothing to about 1.2 eV, and no value from this spectrum is corrected for that. If p, d or f levels of Am form a band edge, spin–orbit coupling mixes them, which can brighten a weak or forbidden transition, though not one that parity forbids, and can shrink the spread between polarisations. r²SCAN misplaces the f levels of Am, so the transitions from or to them are unreliable.", "A weaker band lies below the main absorption, and the onset at 1 per μm may be either's."]}, "run_times": {"this_property": ["HSE06 single point with band energies, 2 runs (14 atoms, 36 k-points, bands at 4 k-points, spin-polarised): 4.8 to 5.0 min each on 32 vCPUs (Intel Xeon).", "PBEsol+U single point, 2 runs (14 atoms, 10 k-points, spin-polarised): 22 to 26 s each on 4 vCPUs (Intel Xeon).", "PBEsol+U search for the lowest filling of the orbitals (14 atoms, 10 k-points, spin-polarised, light settings): 48 s on 4 vCPUs (Intel Xeon).", "r²SCAN single point with independent-particle optics, 2 runs (14 atoms, 162 k-points, spin-polarised): 2.0 min (1 k-point for the optics, 54 empty bands) and 14 min (82 empty bands, k·p interpolation between the k-points) on 16 vCPUs (Intel Xeon).", "Together these used 9.5 vCPU-hours."]}}